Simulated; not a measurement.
{"formula": "MnNi5", "space_group": "Cmmm", "property": "magnetic moments under pressure", "method": {"name": "r²SCAN, from cells of slightly less and more volume with the shape and atoms relaxed, at 0 K", "program": "dft", "known_error": "In our tests of r²SCAN on three strongly magnetic metals, the net moment's fall with pressure was within 12% of the measured one in two of them, but three times too small in YFe₂, and in 29 crystals whose d ln m/d ln V was 1 or more, another meta-GGA found no magnetic order in half, and typically differed by a factor of two in the rest."}, "notes": ["Those differ slightly, which adds to the error of any difference between the runs, and can by itself fail a check.", "The remaining notes are on the crystal's structure and ground state.", "r²SCAN can give a metal moments that are too large, or that the real one lacks, and can choose the wrong order."], "values": {"log_moment_slope_with_log_volume": 0.57, "hydrostatic_bulk_modulus_GPa": 197}, "structure": {"cell": {"a": 3.525, "b": 10.567, "c": 3.529}, "sites": [["Mn", "2a", 0, 0, 0], ["Ni", "2c", 0.5, 0, 0.5], ["Ni", "4i", 0, 0.332, 0], ["Ni", "4j", 0, 0.1701, 0.5]], "relaxed_in": "r²SCAN", "starting_structure": "a calculated one from the Alexandria database"}, "ground_state": {"method": "r²SCAN", "program": "dft", "energy_above_hull_meV_per_atom": 7, "magnetic_order": "ferromagnetic"}, "notes_on_the_results": {"notes": ["With 2% less and more volume (steps of 0.02 in ln V), and the shape and atoms relaxed, in the same magnetic order, the pressure changes by +4.14 and −3.75 GPa, which is a bulk modulus of 197 GPa. Each 1% of volume changes a by 0.33%, b by 0.34% and c by 0.33%.", "The integral of the spin density's size, which is 1.35 μB per atom, changes by −1.13% when squeezed and by +1.15% when stretched, so d ln m/d ln V is 0.57. The net moment changes by −0.064 and +0.066 μB per formula unit."]}, "run_times": {"this_property": ["r²SCAN relaxation in a fixed cell, 5 runs (6 atoms, 1,344 k-points, spin-polarised): from 59 s (2 steps) to 91 s (3 steps) on 16 vCPUs (AMD EPYC), summing to 6.5 min.", "r²SCAN relaxation in a fixed cell (6 atoms, 1,344 k-points, spin-polarised, 2 steps): 23 s on 16 vCPUs (AMD EPYC).", "Together these used 1.8 vCPU-hours."]}}